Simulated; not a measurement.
{"formula": "Sr2PdPt2", "space_group": "Immm", "property": "orbital make-up of the electronic states", "method": {"name": "r²SCAN, with Löwdin's projections of the states", "program": "our DFT code", "known_error": "In our tests on 61 crystals, our DFT code and VASP agreed within 0.05 eV on a centre and 1 point on a share nine times in ten, but another choice of orbitals often changes a share by 10 to 60% of itself, and typically moves a centre by 0.1 eV, or by 0.3 for an early metal's d and 0.7 for a metal's p."}, "notes": ["Our DFT code projects the states on free atoms' orbitals, made orthogonal by Löwdin's method, and our own script averages over energy, so counts and shares are approximate.", "A shell's centre is the mean energy of the middle 80% of its filled states, over all its element's atoms, and its marks are the means around their 10% and 90% points. Its count includes its share of the bonds, so a formally empty shell has one too.", "Energies are from the Fermi level, and states are counted down to −12 eV. A shell may have gaps between its marks, so its centre is a mean and needn't be a level. Weight in a distant band can pull a mark far out, and the centre too.", "Densities of states are of both spins, and are converged to about 5%, except beside narrow peaks and in dips. Those at the Fermi level are averaged over about 0.1 eV, so beside a steep edge they take in its tail.", "The rest of the states lies in shells that aren't named, such as most elements' outer s, or in no orbital, as between the atoms. Most metals' empty p shells aren't projected on, so their neighbours' counts and shares take in part of that weight.", "The empty d shell of Sr is projected on for the shares, and not for the counts.", "The d shell of Sr is wide enough to take in part of the neighbours' states, so its weight at the Fermi level can be too high.", "These states are calculated without spin–orbit coupling, which would split Pt 5d."], "values": {"filled_shells": {"Pd 4d": {"electrons_per_atom": 9.5, "centre_eV": -2.62, "lower_mark_eV": -4.3, "upper_mark_eV": -1.2}, "Pt 5d": {"electrons_per_atom": 9.3, "centre_eV": -2.85, "lower_mark_eV": -4.3, "upper_mark_eV": -1.2}}, "states_at_the_fermi_level_per_eV_per_atom": 0.4, "mean_states_per_eV_per_atom_in_ranges_from_the_fermi_level": {"−1.5 to 0 eV": 0.76, "−0.3 to 0 eV": 0.48, "0 to 0.3 eV": 0.34, "0 to 1.5 eV": 0.44}, "shares_at_the_fermi_level_percent": {"Pt 5d": 34, "Pd 4d": 23, "Sr 4d": 22, "the rest": 21}, "states_at_the_fermi_level_per_eV_per_atom_of_its_element": {"Sr 4d": 0.22, "Pd 4d": 0.46, "Pt 5d": 0.34}}, "structure": {"cell": {"a": 4.636, "b": 5.494, "c": 9.086}, "sites": [["Sr", "4i", 0, 0, 0.3047], ["Pd", "2b", 0, 0.5, 0.5], ["Pt", "4g", 0, 0.2552, 0]], "relaxed_in": "r²SCAN", "starting_structure": "a calculated one from the Alexandria database"}, "ground_state": {"method": "r²SCAN", "program": "our DFT code", "energy_above_hull_meV_per_atom": 15, "magnetic_order": "none"}, "notes_on_the_results": {"notes": ["Within 1.5 eV of the Fermi level the density of states, per eV and atom and averaged over about 0.1 eV, is highest (1.70) at −1.25 eV. Within 1.5 eV of the Fermi level it is lowest (0.33) at +0.10 eV."]}, "run_times": {"this_property": ["Our DFT code, r²SCAN single point with density of states, 2 runs (5 atoms, 9×9×9 k-mesh, 16×16×16 k-mesh for the density of states): 19 to 22 s each on 16 vCPUs (AMD EPYC).", "Of these, the runs added for the analysis of the shells (methods run: r²SCAN) used 5.1 vCPU-minutes.", "Of these, the runs added for the analysis of the Fermi level (methods run: r²SCAN) used 5.9 vCPU-minutes.", "A calculation may also rest on runs that weren't added for it."]}}